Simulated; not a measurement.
{"property": "adsorption energy", "adsorbate": "SiH3(NEt2)", "adsorbate_name": "(diethylamino)silane", "adsorbate_formula": "C4H13NSi", "surface": "Ir(111), with a quarter layer of O in fcc hollows (2×2)", "series": ["Adsorption of the monoaminosilanes on Ir(111), with a quarter layer of O in fcc hollows (2×2), changing the amino group"], "definition": "The energy of the slab with one adsorbate, less those of the relaxed clean slab and the free adsorbate, so that a negative one means binding. It has no zero-point, thermal or spin–orbit term.", "method": "Plane-wave PAW DFT, with a dipole correction and Gaussian smearing of 0.2 eV, extrapolated to none. r²SCAN+rVV10 relaxed the slabs at a cutoff of 570 eV with a shifted 2×2 mesh, and their energies are single points with a shifted 3×3 mesh. rev-vdW-DF2 and vdW-DF2 each relaxed the lowest structure and its references again, with no search of its own (so a looser form may be lower in it) and with the slab scaled to its own lattice, at 510 eV (570 for vdW-DF2). The free adsorbate is in a box, at Γ with 0.01 eV of smearing, relaxed from a conformer that the learned potential OrbMol chose. The DFT code's cutoffs are the middle of a smooth edge, and its single points have its search for lower electronic states. The slab's runs have no spin.", "slab": "The slab was cut from the bulk crystal, with 4 atomic layers. The lowest 2 are held at the bulk's places. Its cell has 64 Ir and 4 O, and one adsorbate on one side, which is 0.98 per nm².", "search": "The learned potential PET-MAD with D3 and another learned potential proposed poses from 240 starts and 48 further moves. DFT took a few steps in 15 trials, and went on to relax 6. The search was for the whole molecule, and didn't look for its reactions, whose products may lie much lower. Starts were put in contact, so a barrier may lie between the gas and a structure here.", "known_errors": "This sort of face wasn't checked against measurements. On others r²SCAN+rVV10 mostly bound small adsorbates too strongly, with mean errors of 23% for atoms, radicals and CO on bare metals, 31% for other molecules there and 41% on bare conducting compounds. Against the RPA on its own structures, on Cu, Ru, Mo and TiN, r²SCAN+rVV10 bound molecules more strongly by 0.42 eV on average (44%, in 38 cases), and atoms and radicals by 0.45 eV (12%, in 17). rev-vdW-DF2 did so by 21% and 13%. In 70 random cases, two searches that were at least as thorough as this one differed by over 0.05 eV in five (by up to 1.2 eV, or about 50%), and in a sixth only one of them found a minimum with the molecule whole. So a lower structure is missed in a few per cent or more. In 25 cases, 1.3 to 2 times the area moved the energy by 0.02 eV on average (1%), and 0.19 at most. On ten metallic faces two more held layers moved CO's and O's energies by 0.06 eV on average (2%), and by 0.13 at most. ", "adsorption_energy_eV": {"r²SCAN+rVV10": -1.24, "rev-vdW-DF2": -1.04, "vdW-DF2": -0.75}, "agreement": "The 3 functionals agree on the sign. They span 0.49 eV, or 40% of r²SCAN+rVV10's value.", "lower_product_from_another_start": {"about": "So in r²SCAN+rVV10 the whole adsorbate is at best metastable. The barrier to this wasn't calculated and may be high, and other products may lie lower.", "binding": "It is split into C4H11NSi (bonded to the surface's Ir and O), OH (with O from the slab, with no bond to the surface) and H (bonded to the surface's Ir). Within the adsorbate 2 Si–H bonds opened. Within the slab 3 Ir–O bonds opened.", "energy_from_the_same_zero_eV": {"r²SCAN+rVV10": -4.69, "rev-vdW-DF2": -4.2, "vdW-DF2": -2.91}}, "log10_of_the_desorption_rate_per_s": {"about": "Only an estimate, which takes the binding energy for the barrier. Its prefactor of 1e16 per second is assumed, and could be off by two or three powers of ten. Each 0.1 eV of error in the energy is about another, and r²SCAN+rVV10 mostly binds too strongly, so the true rate is probably higher, and may lie outside the range. A reaction may come first.", "150 °C": {"r²SCAN+rVV10": 1, "range_over_the_functionals": [1, 7]}, "300 °C": {"r²SCAN+rVV10": 5, "range_over_the_functionals": [5, 9]}}, "in_r²SCAN+rVV10": {"geometry": {"about": "A bond here is a distance within 0.4 Å of the sum of two covalent radii, or 0.3 Å with H.", "binding": "1 of its H is bonded to 1 Ir of the surface.", "bonds_to_the_surface": {"adsorbate H (which had bonds to 1 C) to surface Ir": {"ang": [1.83], "bond_index_ICOBI": [0.19]}}, "height_of_its_lowest_C_over_the_outermost_O_ang": 1.76, "its_most_changed_bonds_free_and_adsorbed_ang": {"C–H": [[1.1, 1.256], [1.094, 1.089], [1.091, 1.094], [1.091, 1.089]], "C–N": [[1.46, 1.39], [1.459, 1.467]], "Si–N": [[1.716, 1.752]]}, "largest_move_in_the_slab_but_for_H_ang": {"Ir": 0.06}, "shortest_distance_to_its_periodic_images_ang": 5.23}, "parts_of_the_energy_eV": {"straining_the_slab": 0.05, "straining_the_adsorbate": 0.47, "between_its_periodic_images_without_the_slab": -0.01, "joining_the_two_in_those_shapes": -1.75}, "rVV10's_term_within_the_whole_eV": -0.66, "bader_charges_e": {"net_on_the_adsorbate's_atoms": 0.33, "at_its_closest_bonds_before_and_after": {"adsorbate H (which had bonds to 1 C)": [-0.03, -0.06], "surface Ir": [-0.06, -0.04]}}, "dipole_of_the_free_adsorbate_debye": 1.23, "work_function_clean_and_covered_eV": [5.76, 4.46], "d_band_centre_of_the_clean_site_from_the_fermi_level_eV": {"Ir": -2.27}, "structure": {"about": "In Å, from the slab's nearest atom, with z along the outward normal.", "cell_ang": [[10.844, 0.0, 0.0], [-5.422, 9.391, 0.0], [0.0, 0.0, 29.0]], "adsorbate": ["Si -0.94 2.60 3.85", "H -2.25 3.03 3.33", "H 0.18 3.25 3.13", "H -0.89 2.94 5.30", "C 0.94 -0.98 3.46", "C 0.33 0.31 2.98", "N -0.70 0.87 3.74", "C -1.62 0.00 4.47", "C -2.57 -0.80 3.58", "H 1.77 -1.25 2.81", "H 0.23 -1.81 3.47", "H 1.33 -0.83 4.47", "H 1.08 1.06 2.72", "H -0.09 0.03 1.83", "H -2.20 0.63 5.14", "H -1.04 -0.68 5.10", "H -2.02 -1.43 2.88", "H -3.20 -1.44 4.19", "H -3.21 -0.13 3.00"], "nearest_atoms_of_the_slab": ["Ir 0.00 0.00 0.00", "O 2.71 1.57 1.22", "O -2.71 1.56 1.21", "O 0.00 -3.13 1.22", "Ir 1.42 -2.32 0.00", "Ir -2.72 -0.07 -0.01", "Ir 1.30 2.39 -0.01", "Ir -1.42 -2.32 0.00", "Ir 2.72 -0.06 0.00", "Ir -1.29 2.39 0.00", "Ir 0.00 4.64 0.01", "O 0.00 6.26 1.23", "Ir -4.02 -2.32 0.01", "Ir 4.01 -2.32 0.01", "Ir -5.42 0.00 -0.07", "Ir -2.71 4.69 -0.06", "Ir -4.12 2.38 0.01"]}}, "as_the_other_functionals_relaxed_it": {"rev-vdW-DF2": {"lattice_longer_by_percent": 0.6, "bond_from_its_H_to_Ir_ang": 1.86}, "vdW-DF2": {"lattice_longer_by_percent": 4.0, "binding": "Its H is near enough to the surface's Ir for a long or partial bond.", "distance_from_its_H_to_Ir_ang": 2.23}}, "orbital_levels_from_the_vacuum_eV": {"about": "An empty level within 1.2 eV of the vacuum is left out.", "r²SCAN+rVV10": {"free_adsorbate": {"highest_filled": -5.28}}}, "runs_below": "They are those on the slab with its adsorbate, and any that ran out of memory. The references' had like inputs, and are left out with their warnings. The first steps were stopped after six on purpose, which the DFT code can call a failure.", "run_times": ["relaxations with a learned potential, and not DFT (87 atoms): 35 s on one shared H100.", "search for poses with the learned potential PET-MAD-S 1.6.0 and D3 (87 atoms): 1,231 s on 16 vCPUs (Intel Xeon).", "r²SCAN+rVV10 first steps from several poses in the DFT code, 5 runs (87 atoms): 204 to 1,249 s each on 8 vCPUs (AMD EPYC, Intel Xeon).", "r²SCAN+rVV10 relaxation, 6 runs (87 atoms): 456 to 1,172 s each on 8 vCPUs (AMD EPYC, Intel Xeon).", "r²SCAN+rVV10 single point, 4 runs (87 atoms): 816 to 1,955 s each on 8 vCPUs (AMD EPYC, Intel Xeon).", "rev-vdW-DF2 relaxation, 2 runs (87 atoms): 626 to 1,109 s each on 8 vCPUs (Intel Xeon).", "rev-vdW-DF2 single point, 2 runs (87 atoms): 130 to 161 s each on 8 vCPUs (AMD EPYC, Intel Xeon).", "vdW-DF2 relaxation, 2 runs (87 atoms): 282 to 1,779 s each on 8 vCPUs (AMD EPYC, Intel Xeon).", "vdW-DF2 single point, 2 runs (87 atoms): 94 to 147 s each on 16 vCPUs (AMD EPYC, Intel Xeon)."]}